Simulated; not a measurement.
{"material": "amorphous SiO₂/largely crystalline HfO₂ with an oxide layer of 75% Ge and 25% Sc", "family": "dipole layers between amorphous silica and largely crystalline hafnia", "design": {"dopant": "Ge", "codopant": "Sc", "share": 25}, "added_cations_1e14_per_cm2": {"Ge": 5.44, "Sc": 1.81}, "method": "Learned potentials made this structure. NEP89 quenched the two films, and PET-MAD relaxed them, and then, with every mass set to 25 u, melted the middle of the stack at 5000 K, held it at 3200 K for 4.5 ps, cooled it to 1400 K in 9 ps and then to 100 K, and relaxed it. r²SCAN at 500 eV (PAW, Γ point, dipole correction) then relaxed it for up to 12 steps, towards 0.12 eV/Å. Atoms tagged 0 stayed where the potentials put them, and those tagged 2 moved as one body. The undoped stacks' and crystalline oxides' values were calculated beforehand in the DFT code, with the same PAW files. A threshold shift is the vacuum step of a blank, which is the same stack with a layer of HfO₂, less this stack's.", "check_against_measurements": "This method missed its check: for six elements, differences between mean shifts were 0.32 V off, where 0.25 was allowed and predicting no change gives 0.44. That supports a large change's direction, and not its size. The other quantities are unchecked. No measured shift was compared for Ge. Measured with Sc alone, in other stacks: −0.05 V for a whole film of its oxide, with fixed charge taken out (Adachi et al., ECS Transactions 11(4), 157, 2007).", "limits": "There is no silicon channel, gate metal or fixed charge, and the layer was put at the interface by hand. The potentials have no explicit long-range electrostatics. PET-MAD's energies favour large dipoles more than r²SCAN's do, so it probably exaggerates differences between layers. The slab's free faces can set its gap. The melt's height is fixed by an assumed volume for each oxide, which the added thickness mostly repeats.", "note": "This is one small glass. Its step scatters from glass to glass by 0.6 to 1.2 V, depending on the layer, so only the mean of many is a prediction. A state's shares are as the DFT code divides it among the atoms, and another division would give other shares.", "zero_of_the_shifts": "The blank only adds HfO₂ to HfO₂, which should shift nothing, yet its vacuum step lies 0.26 ± 0.05 V from that of the stack with no layer, for an unknown cause. So the zero of these shifts is unsure by about that much, and those from the blank were mostly more negative than the measured ones. This layer's mean shift is negative from the blank and positive from the stack with no layer, so the calculation doesn't show which way it moves a threshold.", "threshold_shift_of_all_cells_V": {"mean": -0.176, "standard_error": 0.079, "cells": 125, "mean_from_the_stack_with_no_layer": 0.093}, "r2SCAN": {"vacuum_step_hafnia_less_silica_eV": -1.421, "slab_gap_eV": 4.031, "highest_filled_state_shares": {"Si": 0.0, "O": 0.95, "Hf": 0.05, "Ge": 0.0, "Sc": 0.0}, "lowest_empty_state_shares": {"Si": 0.06, "O": 0.56, "Hf": 0.01, "Ge": 0.33, "Sc": 0.04}, "threshold_shift_V": 0.025, "largest_force_left_eV_per_angstrom": 0.115, "dopants": {"Ge": {"effective_coordination_number": 3.81, "oxygen_bond_angstrom": 1.749, "share_of_its_oxygens_on_Si": 0.32, "share_of_its_oxygens_on_Hf": 0.32}, "Sc": {"effective_coordination_number": 4.24, "oxygen_bond_angstrom": 2.012, "share_of_its_oxygens_on_Si": 0.33, "share_of_its_oxygens_on_Hf": 0.33}}, "Si_O_Si_bridges": 41, "oxygens_on_one_Si": 14, "O_O_bonds": 0}, "structure_from_the_learned_potentials": {"cell_angstrom": [10.5, 10.5, 29.0], "elements": "Si O O Si O O O O O O O O O O Si O O O O Si O Si O Si O O O Si O O Si O Si Si O O O O O Si O O Si Si Si Si Si O O O O O O Si Si O O O Si Si Si Si O O O O O O Si Si O O O O Hf O O Hf Hf O O Hf O O O O O Hf Hf O O Hf Hf O O Hf O O O O O Hf O O O Hf Hf Hf O O Hf O O O Hf O O O O O O O O Hf O Hf Hf Hf Hf O O O O O O O O Hf Hf Hf Hf O O O O O Ge Ge O O Sc Ge O O Ge O Ge O O O Ge O O O Sc O O", "tags": "10011111001101001000000010101101100110010001010000011001001111001111100122122122222111111222112121112121222112121222112211221121211122121222111111111111111111111111111", "positions_angstrom": [[5.694, 5.532, 9.854], [6.033, 1.217, 6.292], [3.886, 8.082, 8.608], [2.375, 2.495, 11.412], [1.596, 9.588, 11.71], [0.188, 4.486, 12.61], [10.396, 10.387, 9.801], [6.551, 4.254, 10.293], [4.447, 2.524, 8.018], [1.002, 2.716, 5.255], [2.651, 1.504, 12.606], [6.761, 1.742, 10.192], [8.086, 0.843, 7.977], [1.402, 8.009, 9.682], [3.244, 1.565, 8.548], [6.092, 9.52, 7.824], [0.81, 2.61, 10.998], [9.304, 9.105, 8.026], [6.905, 5.936, 6.02], [1.547, 9.244, 5.858], [5.449, 5.414, 8.27], [9.769, 4.477, 8.487], [0.288, 3.91, 7.387], [2.596, 6.413, 5.982], [5.15, 5.344, 12.941], [10.462, 9.365, 5.579], [7.926, 9.953, 10.236], [6.982, 0.121, 6.994], [5.07, 9.591, 16.637], [4.221, 5.648, 10.509], [2.14, 1.703, 5.87], [8.727, 3.22, 11.358], [6.593, 6.428, 16.948], [4.805, 9.402, 8.795], [7.857, 9.764, 5.926], [8.641, 3.29, 8.849], [1.621, 3.18, 14.91], [8.753, 5.523, 7.797], [1.642, 5.239, 5.384], [1.949, 7.016, 13.889], [5.622, 3.816, 6.119], [9.032, 7.354, 5.963], [8.516, 5.862, 6.233], [6.625, 0.233, 10.791], [4.952, 2.414, 6.468], [0.576, 9.087, 10.584], [9.152, 8.893, 6.391], [4.192, 6.049, 5.962], [2.104, 0.169, 5.318], [2.278, 7.878, 5.276], [9.487, 4.816, 5.372], [3.058, 1.96, 10.064], [3.009, 3.892, 11.915], [5.515, 5.344, 6.635], [2.284, 7.912, 8.359], [6.491, 6.797, 10.588], [2.138, 6.531, 7.536], [2.01, 1.713, 7.506], [8.942, 10.306, 9.024], [9.547, 7.914, 12.811], [10.245, 3.805, 11.226], [7.658, 3.094, 10.131], [3.814, 0.082, 8.386], [1.738, 9.137, 7.462], [10.382, 4.842, 9.944], [6.655, 0.363, 12.405], [9.905, 8.187, 11.257], [2.877, 8.337, 14.222], [3.717, 5.311, 11.997], [0.465, 4.179, 5.797], [3.65, 2.209, 5.52], [2.68, 6.383, 12.568], [7.276, 10.127, 23.679], [2.028, 3.116, 23.696], [9.584, 0.307, 14.606], [2.028, 10.121, 23.684], [4.472, 6.613, 23.745], [2.242, 8.496, 19.568], [5.9, 3.116, 22.205], [9.716, 3.12, 23.742], [7.276, 3.124, 23.672], [0.655, 10.122, 22.212], [9.717, 6.623, 23.736], [9.003, 0.928, 18.93], [9.184, 8.371, 18.677], [8.76, 3.297, 16.96], [0.924, 1.365, 18.066], [4.785, 3.369, 18.113], [7.327, 4.912, 19.671], [2.028, 6.623, 23.695], [4.472, 3.111, 23.74], [0.658, 3.123, 22.221], [2.055, 4.676, 19.49], [6.283, 1.689, 17.862], [10.041, 4.871, 21.927], [5.62, 8.318, 19.378], [2.064, 8.369, 21.733], [0.858, 10.118, 20.073], [9.321, 10.313, 16.431], [6.202, 10.184, 20.045], [7.312, 8.371, 21.728], [2.405, 10.231, 13.367], [10.039, 8.372, 21.921], [1.109, 6.577, 19.874], [2.067, 4.874, 21.74], [8.57, 8.372, 23.31], [3.32, 1.364, 23.318], [7.24, 1.437, 19.617], [3.367, 2.945, 19.553], [7.314, 4.879, 21.723], [2.253, 1.233, 19.593], [4.471, 10.114, 23.743], [5.764, 8.132, 13.166], [9.717, 10.122, 23.735], [8.567, 1.371, 23.306], [7.311, 1.372, 21.721], [3.404, 10.163, 19.417], [6.649, 7.724, 17.878], [10.04, 1.374, 21.922], [4.784, 1.364, 21.921], [3.862, 7.518, 19.139], [9.021, 5.756, 19.397], [4.79, 4.868, 21.93], [3.32, 8.363, 23.318], [3.956, 1.834, 17.035], [10.181, 6.774, 18.269], [8.568, 4.871, 23.31], [10.186, 9.98, 18.144], [5.902, 10.117, 22.21], [0.834, 3.114, 20.087], [5.664, 6.736, 15.69], [8.474, 3.183, 19.742], [2.064, 1.376, 21.733], [4.788, 8.365, 21.927], [2.1, 6.088, 15.173], [7.277, 6.622, 23.689], [9.959, 4.908, 15.063], [0.658, 6.622, 22.218], [5.906, 6.618, 22.215], [3.323, 4.864, 23.323], [9.993, 2.835, 18.459], [7.201, 4.348, 14.619], [6.144, 6.552, 20.185], [5.971, 3.209, 19.948], [6.42, 1.147, 15.23], [9.013, 9.263, 13.508], [8.459, 4.549, 15.812], [5.648, 1.057, 13.649], [4.38, 10.413, 14.01], [6.247, 5.012, 17.824], [4.839, 8.427, 14.945], [5.517, 4.107, 14.263], [3.365, 4.824, 17.958], [1.12, 8.394, 17.9], [6.656, 6.994, 12.32], [0.405, 7.412, 13.566], [0.148, 3.578, 14.133], [8.221, 6.13, 16.627], [5.333, 2.71, 13.202], [8.317, 6.787, 12.796], [5.335, 0.788, 16.634], [0.972, 0.043, 14.596], [4.506, 4.064, 15.654], [5.343, 9.835, 10.294], [2.504, 4.465, 16.074], [0.706, 4.629, 17.945], [9.551, 2.222, 14.062]]}, "structure_after_r2SCAN": {"cell_angstrom": [10.5, 10.5, 29.0], "elements": "Si O O Si O O O O O O O O O O Si O O O O Si O Si O Si O O O Si O O Si O Si Si O O O O O Si O O Si Si Si Si Si O O O O O O Si Si O O O Si Si Si Si O O O O O O Si Si O O O O Hf O O Hf Hf O O Hf O O O O O Hf Hf O O Hf Hf O O Hf O O O O O Hf O O O Hf Hf Hf O O Hf O O O Hf O O O O O O O O Hf O Hf Hf Hf Hf O O O O O O O O Hf Hf Hf Hf O O O O O Ge Ge O O Sc Ge O O Ge O Ge O O O Ge O O O Sc O O", "tags": "10011111001101001000000010101101100110010001010000011001001111001111100122122122222111111222112121112121222112121222112211221121211122121222111111111111111111111111111", "positions_angstrom": [[5.572, 5.467, 9.854], [6.033, 1.217, 6.292], [3.886, 8.082, 8.608], [2.291, 2.424, 11.44], [1.414, 9.492, 11.758], [-0.045, 4.446, 12.689], [10.36, 10.365, 9.815], [6.492, 4.236, 10.299], [4.447, 2.524, 8.018], [1.002, 2.716, 5.255], [2.604, 1.382, 12.581], [6.706, 1.716, 10.19], [8.086, 0.843, 7.977], [1.384, 7.993, 9.672], [3.244, 1.565, 8.548], [6.092, 9.52, 7.824], [0.715, 2.555, 11.094], [9.304, 9.105, 8.026], [6.905, 5.936, 6.02], [1.547, 9.244, 5.858], [5.449, 5.414, 8.27], [9.769, 4.477, 8.487], [0.288, 3.91, 7.387], [2.596, 6.413, 5.982], [5.016, 5.305, 12.791], [10.462, 9.365, 5.579], [7.897, 9.954, 10.236], [6.982, 0.121, 6.994], [4.59, 9.546, 16.556], [4.037, 5.449, 10.382], [2.14, 1.703, 5.87], [8.65, 3.167, 11.338], [5.949, 6.11, 17.066], [4.805, 9.402, 8.795], [7.857, 9.764, 5.926], [8.6, 3.302, 8.834], [1.215, 2.987, 14.911], [8.753, 5.523, 7.797], [1.642, 5.239, 5.384], [1.744, 6.877, 13.776], [5.622, 3.816, 6.119], [9.032, 7.354, 5.963], [8.516, 5.862, 6.233], [6.592, 0.212, 10.807], [4.952, 2.414, 6.468], [0.473, 9.012, 10.559], [9.152, 8.893, 6.391], [4.192, 6.049, 5.962], [2.104, 0.169, 5.318], [2.278, 7.878, 5.276], [9.487, 4.816, 5.372], [2.979, 1.984, 10.054], [2.858, 3.836, 12.008], [5.515, 5.344, 6.635], [2.284, 7.912, 8.359], [6.217, 6.775, 10.628], [2.138, 6.531, 7.536], [2.01, 1.713, 7.506], [8.917, 10.297, 9.026], [9.373, 7.81, 12.691], [10.158, 3.765, 11.259], [7.598, 3.076, 10.104], [3.814, 0.082, 8.386], [1.738, 9.137, 7.462], [10.366, 4.787, 9.969], [6.575, 0.274, 12.43], [9.773, 8.086, 11.141], [2.611, 8.212, 14.221], [3.54, 5.26, 11.895], [0.465, 4.179, 5.797], [3.65, 2.209, 5.52], [2.54, 6.389, 12.414], [6.494, 9.817, 23.803], [1.246, 2.806, 23.82], [9.367, 0.199, 14.557], [1.247, 9.811, 23.808], [3.69, 6.303, 23.869], [1.471, 8.199, 19.701], [5.119, 2.806, 22.329], [8.934, 2.81, 23.866], [6.494, 2.814, 23.796], [-0.126, 9.812, 22.337], [8.936, 6.314, 23.86], [8.233, 0.621, 18.957], [8.344, 8.163, 18.545], [8.15, 2.98, 16.902], [0.206, 1.093, 18.161], [4.06, 3.074, 18.345], [6.598, 4.656, 19.814], [1.246, 6.314, 23.819], [3.69, 2.801, 23.864], [-0.124, 2.813, 22.346], [1.237, 4.389, 19.544], [5.566, 1.467, 18.001], [9.259, 4.561, 22.051], [4.872, 7.997, 19.53], [1.283, 8.059, 21.857], [0.059, 9.819, 20.177], [8.917, 10.143, 16.337], [5.445, 9.889, 20.158], [6.531, 8.061, 21.852], [2.208, 10.145, 13.393], [9.257, 8.062, 22.045], [0.358, 6.284, 20.029], [1.286, 4.564, 21.864], [7.789, 8.062, 23.434], [2.538, 1.054, 23.442], [6.505, 1.12, 19.738], [2.592, 2.636, 19.662], [6.532, 4.569, 21.848], [1.443, 0.941, 19.752], [3.689, 9.804, 23.867], [5.644, 8.006, 13.307], [8.936, 9.812, 23.86], [7.786, 1.061, 23.431], [6.529, 1.062, 21.845], [2.603, 9.893, 19.52], [5.859, 7.4, 18.006], [9.258, 1.065, 22.047], [4.003, 1.055, 22.045], [3.098, 7.25, 19.238], [8.159, 5.739, 19.727], [4.008, 4.558, 22.054], [2.538, 8.053, 23.442], [3.42, 1.84, 16.875], [9.349, 6.506, 18.432], [7.786, 4.561, 23.434], [9.471, 9.703, 18.15], [5.12, 9.807, 22.334], [0.069, 2.796, 20.194], [5.188, 6.482, 15.721], [7.721, 2.934, 19.744], [1.282, 1.066, 21.857], [4.006, 8.055, 22.051], [1.877, 5.823, 14.95], [6.496, 6.313, 23.813], [9.572, 4.764, 15.228], [-0.123, 6.312, 22.342], [5.125, 6.308, 22.339], [2.541, 4.555, 23.447], [9.243, 2.524, 18.509], [6.962, 4.344, 14.48], [5.311, 6.215, 20.312], [5.23, 2.892, 20.123], [5.969, 1.208, 15.255], [8.891, 9.176, 13.393], [8.027, 4.341, 15.856], [5.439, 0.948, 13.584], [4.211, 10.25, 13.909], [5.521, 4.72, 17.939], [4.547, 8.262, 14.974], [5.332, 3.966, 14.032], [2.566, 4.447, 17.948], [0.342, 8.063, 18.052], [6.43, 6.86, 12.368], [0.204, 7.266, 13.456], [-0.238, 3.508, 14.178], [7.622, 5.795, 16.868], [5.253, 2.575, 12.968], [8.136, 6.703, 12.694], [4.803, 0.751, 16.544], [0.762, 0.021, 14.602], [4.236, 3.882, 15.314], [5.317, 9.812, 10.3], [2.375, 4.198, 15.851], [-0.268, 4.421, 18.217], [9.18, 2.134, 14.073]]}, "run_times": ["melt and quench of 2 cells with the learned potential PET-MAD, 64 runs (167 atoms): 2,068 to 11,118 s each on 4 vCPUs (AMD EPYC, Intel Xeon).", "r²SCAN relaxation, 128 runs (167 atoms): 99 to 1,210 s each on 16 vCPUs (AMD EPYC, Intel Xeon).", "HSE06 single point, 4 runs (167 atoms): 429 to 736 s each on 16 vCPUs (AMD EPYC)."]}